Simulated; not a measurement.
{"formula": "Sc4SiSb", "space_group": "C2/c", "property": "Mössbauer parameters", "of": {"nucleus": "121Sb"}, "method": {"name": "r²SCAN", "program": "dft", "known_error": "In our tests its isomer shifts missed 16 measured ones by 0.5 mm/s on average, and its quadrupole couplings missed 83 measured ones of various elements, three of them Sb's, by 10% in the median."}, "notes": ["The parameters are for atoms at rest. Velocities are for the γ ray of 37.13 keV. The coupling is eQVzz, for the ground level's tabulated quadrupole moment Q of −543 mb (Stone, IAEA, INDC(NDS)-0833, 2021).", "The hyperfine field rests on the calculated magnetic order, leaves out its orbital and dipolar parts, and isn't given as a value. At Sb in Pd₂MnSb it was 15% too large (Phys. Rev. C 13, OSTI 7362589).", "The isomer shift is against InSb, from the density at the nucleus by a straight line that is fitted to the measured shifts of 16 sites. In our tests that line put InSb itself at +0.47 mm/s, and not at zero. How well it ranks similar crystals hasn't been tested.", "Spin–orbit coupling is left out, which can move the gradients at and beside Sb. In our tests it moved some heavy elements' by next to nothing, and Bi's in Bi₂Se₃ by over half.", "The gradients are those of the magnetic state, whose order, uneven filling of the orbitals or slight distortion can give a site a gradient or an asymmetry that the structure's symmetry forbids."], "caution": "The crystal's structure or ground state is in some doubt; see the notes after the results.", "values": {"sites": {"Sb": {"isomer_shift_mm_per_s": 1.8, "quadrupole_coupling_mm_per_s": -3.5, "Vzz_1e21_V_per_m2": 7.97, "asymmetry": 0.76, "Vzz_axis": "at 67° to its shortest bond (to Sc)", "contact_hyperfine_field_T": null}}}, "structure": {"cell": {"a": 8.081, "b": 12.568, "c": 5.586, "beta": 112.82}, "sites": [["Sc", "8f", 0.1058, 0.1809, 0.0639], ["Sc", "8f", 0.2077, 0.4157, 0.3451], ["Si", "4e", 0, 0.9991, 0.25], ["Sb", "4e", 0, 0.6196, 0.25]], "relaxed_in": "r²SCAN", "starting_structure": "a calculated one from the Alexandria database"}, "ground_state": {"method": "r²SCAN", "program": "dft", "energy_above_hull_meV_per_atom": 111, "magnetic_order": "ferromagnetic", "kind_of_order_is_decided_in_this_method": false}, "notes_on_the_results": {"notes": ["At Sb the calculation gives a contact hyperfine field of −3.6 T, counted as positive along the crystal's net spin moment.", "By Löwdin's projections, Sb's valence shell holds 1.56 s and 4.06 p electrons, of which the p orbital along the axis of Vzz holds 1.33 electrons, and the two across it 1.36 each on average. These counts move charge from anions to cations, so they compare only between sites with like neighbours, and to about 0.03 electron. In our tests an imbalance of under 0.2 electron followed the gradient poorly. In a few test crystals an s electron was worth about −19 mm/s of shift, and a p electron +1.", "The remaining notes are on the crystal's structure and ground state.", "The magnetic order is undecided, since the lowest states are too close to rank with confidence. DFT often gives a metal weak moments that the real one lacks, so this one's may not be real."]}, "run_times": {"this_property": ["r²SCAN single point with electric field gradients, 2 runs (12 atoms, spin-polarised): 2.8 min (360 k-points) and 4.1 min (768 k-points) on 16 vCPUs (Intel Xeon).", "r²SCAN single point (12 atoms, 360 k-points, spin-polarised): 4.1 min on 16 vCPUs (Intel Xeon).", "Together these used 2.9 vCPU-hours."]}}